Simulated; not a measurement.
{"formula": "Fr3(B12H12)At", "space_group": "R-3m", "property": "spin–orbit splittings at the band edges", "method": {"name": "r²SCAN with spin–orbit coupling", "program": "dft", "known_error": "In our tests on 11 semiconductors with no atom heavier than tellurium, r²SCAN's split-off energies were typically 5% under the measured ones (in Carrier and Wei, arXiv:cond-mat/0403409), while its gaps are usually too narrow, and its spin splittings have had only one test against measurement (Sakano et al., arXiv:1205.3005)."}, "notes": ["The bands, and so the gap, were made self-consistent with spin–orbit coupling, with no atom moved.", "The crystal has an inversion, which with time reversal keeps every level twofold, so no band's spins are split.", "The remaining notes are on the crystal's structure and ground state.", "Nearly all the compounds of At and Fr from which the hull is built are copies of like elements' compounds, so a missing competing phase is likelier than usual.", "Spin–orbit coupling, left out unless a result names it, is strong in At. In our r²SCAN tests it raised four astatides' formation energies by 0.2 eV per At atom, lowered KAtF₄'s by as much, and narrowed the astatides' gaps by up to 0.9 eV.", "The gap in r²SCAN is typically 20 to 30% too narrow, by our tests.", "With spin–orbit coupling a gap in r²SCAN is usually too narrow, so it needn't be nearer the real one than the gap without."], "structure": {"cell": {"a": 11.024, "c": 12.233}, "sites": [["Fr", "9d", 0.5, 0, 0.5], ["B", "18h", 0.0538, 0.9462, 0.3901], ["B", "18h", 0.087, 0.913, 0.526], ["H", "18h", 0.0922, 0.9078, 0.3125], ["H", "18h", 0.1488, 0.8512, 0.5449], ["At", "3a", 0, 0, 0]], "relaxed_in": "r²SCAN", "starting_structure": "a guess, made by putting other elements into another crystal's structure, with its cell estimated from like compounds, by learned potentials and a fit to DFT's volumes"}, "values": {"r²SCAN_gap_without_the_coupling_eV": 4.29, "r²SCAN_gap_with_the_coupling_eV": 3.58, "valence_top_at": "Γ", "conduction_bottom_at": "Γ", "valence_spin_splitting_meV": 0, "valence_spin_splitting_coefficient_α_eV_Å": 0, "conduction_spin_splitting_meV": 0, "conduction_spin_splitting_coefficient_α_eV_Å": 0}, "ground_state": {"method": "r²SCAN", "program": "dft", "energy_above_hull_meV_per_atom": 4, "magnetic_order": "none"}, "notes_on_the_results": {"notes": ["Without the coupling, the valence edge at Γ has three levels within 13 meV. With it, the second pair of levels there lies 8.0 meV lower than the first, and the third 1.75 eV lower. The closest fit to one threefold level has a split-off energy of 1.75 eV. That doesn't count as a value, since without the coupling another level lies 1.05 eV lower, and the coupling here may be strong enough to mingle the two.", "Without the coupling, the conduction edge isn't a threefold level that lies clear of the other bands, so it gets no split-off energy."]}, "run_times": {"this_property": ["r²SCAN+SOC single point with band energies (28 atoms, 3×3×3 k-mesh, with a search for the band edges over many further k-points): 5.7 min on 16 vCPUs (Intel Xeon)."]}}